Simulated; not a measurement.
{"formula": "SrMnF5", "space_group": "C2/c", "property": "band gap", "method": {"name": "HSE06, without phonons or spin–orbit coupling", "program": "dft", "known_error": "In our tests on 44 magnetic insulators of 3d metals, HSE06 missed the measured gap, mostly an edge of absorption, by 0.7 eV on average, and was usually too wide."}, "notes": ["Excitations within a partly filled d shell can absorb light far below this gap.", "Coordinates of k are in the reciprocal axes of the conventional cell.", "The remaining notes are on the crystal's structure and ground state.", "r²SCAN+U can choose the wrong magnetic order, or give one to a crystal that really has none."], "caution": "The crystal's structure or ground state is in some doubt; see the notes after the results.", "structure": {"cell": {"a": 6.249, "b": 8.725, "c": 7.459, "beta": 100.32}, "sites": [["Sr", "4e", 0, 0.3832, 0.25], ["Mn", "4a", 0, 0, 0], ["F", "4e", 0, 0.1064, 0.25], ["F", "8f", 0.1128, 0.1778, 0.6062], ["F", "8f", 0.2048, 0.4382, 0.995]], "relaxed_in": "r²SCAN+U (U = 1.7 eV on Mn)", "starting_structure": "a calculated one from the Alexandria database"}, "values": {"band_gap_eV": 4.02, "gap_type": "indirect", "valence_top_at": "zone-boundary point k = (0.5, 0.5, −0.5)", "conduction_bottom_at": "zone-boundary point k = (0, 1, 0)", "least_direct_gap_eV": 4.13, "least_direct_gap_at": "zone-boundary point k = (0, 1, 0.5)", "sizes_of_the_largest_moments_within_atomic_spheres_μB": {"Mn": 3.26}}, "ground_state": {"method": "r²SCAN+U", "program": "dft", "energy_above_hull_meV_per_atom": 10, "band_gap_eV": 2.22, "magnetic_order": "antiferromagnetic"}, "notes_on_the_results": {"notes": ["The remaining notes are on the crystal's structure and ground state.", "The crystal lies 10 meV per atom above another structure of this formula, one built by analogy with a form of CaMnF₅, in space group C2/c too but with its atoms arranged differently."]}, "run_times": {"this_property": ["HSE06 single point with band energies (14 atoms, 45 k-points, bands at 6 k-points, spin-polarised): 48 s on 16 vCPUs (AMD EPYC)."]}}